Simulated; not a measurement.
{"formula": "CoScF5", "space_group": "C2/c", "property": "Bader charges", "method": {"name": "r²SCAN+U (U = 2.3 eV on Co), with Bader's analysis of the density", "program": "our DFT code", "known_error": "In our tests on over 100 crystals, our DFT code's and VASP's mean charges of an element differed by 0.01 e in the median, and by about 0.3 e at most, in perchlorates, where our DFT code's match a calculation with all the electrons."}, "notes": ["A Bader charge is not an oxidation state: in a salt it's usually smaller, and in an alloy it also counts how the atoms share the space.", "Our own script averages the atoms' charges, and gives any maximum of the density on a bond between two like atoms of a non-metal or metalloid to those atoms.", "The remaining notes are on the crystal's structure and ground state.", "In our tests on five chlorides and bromides, the gap in r²SCAN with a U was up to 1.5 eV too narrow. We have tested no fluoride, whose gap may be several eV too narrow.", "r²SCAN+U can choose the wrong magnetic order, or give one to a crystal that really has none."], "values": {"mean_charges_e": {"Co": 1.59, "Sc": 2.27, "F": -0.77}, "mean_basin_volumes_Å3": {"Co": 9.8, "Sc": 8.2, "F": 15.3}}, "structure": {"cell": {"a": 8.688, "b": 6.324, "c": 7.676, "beta": 116.09}, "sites": [["Co", "4e", 0, 0.4715, 0.25], ["Sc", "4a", 0, 0, 0], ["F", "4e", 0, 0.1194, 0.25], ["F", "8f", 0.0312, 0.3037, 0.9512], ["F", "8f", 0.2492, 0.4512, 0.361]], "relaxed_in": "r²SCAN+U (U = 2.3 eV on Co)", "starting_structure": "a calculated one from the Alexandria database"}, "ground_state": {"method": "r²SCAN+U", "program": "our DFT code", "energy_above_hull_meV_per_atom": 82, "magnetic_order": "antiferromagnetic"}, "run_times": {"this_property": ["Our DFT code, r²SCAN+U single point with Bader charges (14 atoms, 245 k-points, spin-polarised): 37 s on 16 vCPUs (AMD EPYC)."]}}